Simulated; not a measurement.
{"material": "In(101) on TiSi(210) (FeB structure)", "family": "metal films on silicides and a germanide", "design": {"metal": "In(101)", "substrate": "TiSi(210)"}, "interface": "In(101) on TiSi(210) (FeB structure)", "metal_structure": "body-centred tetragonal", "model": "A clean film on a clean face, at 0 K. It is strained to a common cell with at least six of its atoms to a layer, and never to a smaller one or a multiple of that, even where the two lattices match, so it usually meets the face at many different sites. The work of adhesion is the work to part them, or twice the metal's surface energy if that is less. The contact angle follows from it by the Young–Dupré equation.", "method": "r²SCAN+rVV10 with PAW at 450 eV, in the DFT code. The learned potential PET-MAD searched for the face's reconstruction and the film's placing, and DFT relaxed the lowest that it found, with the ceramic's lower half held and the film's outer layers rigid. There is no dipole correction. Each material's crystal and surface energy, and an insulator's band edges, were calculated once beforehand, and aren't among this design's timed runs.", "check_against_measurements": {"summary": "No measurement of wetting was found for these crystals, so the values are unchecked. On insulating oxides and halides, the same method's changes were 0.73 J/m² off, against 0.84 for predicting none.", "properties": {}}, "work_of_adhesion_J_per_m2": 1.03, "work_to_part_J_per_m2": 1.5, "work_to_part_before_sides_relax_J_per_m2": 1.79, "work_to_part_by_PET_MAD_J_per_m2": 1.23, "given_back_as_sides_relax_J_per_m2": {"film": 0.23, "ceramic": 0.07}, "contact_angle_degrees": 0, "metal_surface_energy_J_per_m2": 0.52, "ceramic_surface_energy_mean_of_both_faces_J_per_m2": 1.82, "first_layer_above_highest_ceramic_atom_angstrom": 2.09, "first_layer_to_nearest_ceramic_atom": {"In–Si": {"least_angstrom": 2.68, "mean_angstrom": 2.87, "film_atoms": 15, "film_atoms_near_the_least": 11, "near_means_within_angstrom": 0.35}, "In–Ti": {"least_angstrom": 2.83, "mean_angstrom": 3.0, "film_atoms": 15, "film_atoms_near_the_least": 14, "near_means_within_angstrom": 0.35}}, "in_the_top_angstrom_of_a_cell_of_the_bare_face": "4 Si and 4 Ti", "area_angstrom2": 145.5, "film_principal_strains": [0.0674, -0.0434], "angle_as_laid_between_film_shortest_in_plane_bond_and_face_shortest_repeat_degrees": 90.0, "k_mesh": [3, 2, 1], "crystals": ["TiSi is indexed in Pnma, with a = 6.490 Å, b = 3.627 Å, c = 4.982 Å, as DFT relaxed it. It started from the Materials Project's entry mp-7092, which PET-MAD relaxed first."], "structure_relaxed_by_PET_MAD": {"cell_angstrom": [[-9.734, 0.0, 0.0], [0.0, -14.945, 0.0], [0.0, 0.0, 29.685]], "elements": ["Si", "Si", "Si", "Si", "Si", "Si", "Ti", "Ti", "Ti", "Ti", "Ti", "Ti", "Ti", "Ti", "Ti", "Ti", "Ti", "Ti", "Si", "Si", "Si", "Si", "Si", "Si", "Si", "Si", "Si", "Si", "Si", "Si", "Ti", "Ti", "Ti", "Ti", "Ti", "Ti", "Ti", "Ti", "Ti", "Ti", "Ti", "Ti", "Si", "Si", "Si", "Si", "Si", "Si", "Si", "Si", "Si", "Si", "Si", "Si", "Ti", "Ti", "Ti", "Ti", "Ti", "Ti", "Ti", "Ti", "Ti", "Ti", "Ti", "Ti", "Si", "Si", "Si", "Si", "Si", "Si", "Si", "Si", "Si", "Si", "Si", "Si", "Ti", "Ti", "Ti", "Ti", "Ti", "Ti", "Ti", "Ti", "Ti", "Ti", "Ti", "Ti", "Si", "Si", "Si", "Si", "Si", "Si", "In", "In", "In", "In", "In", "In", "In", "In", "In", "In", "In", "In", "In", "In", "In", "In", "In", "In", "In", "In", "In", "In", "In", "In", "In", "In", "In", "In", "In", "In", "In", "In", "In", "In", "In", "In", "In", "In", "In", "In", "In", "In", "In", "In", "In", "In", "In", "In", "In", "In", "In", "In", "In", "In", "In", "In", "In", "In", "In", "In"], "positions_angstrom": [[-8.055, -9.215, 5.5], [-8.055, -4.233, 5.5], [-8.055, -14.197, 5.5], [-3.188, -8.224, 5.5], [-3.188, -3.242, 5.5], [-3.188, -13.206, 5.5], [-5.55, -9.362, 5.908], [-5.55, -4.381, 5.908], [-5.55, -14.344, 5.908], [-0.683, -8.076, 5.908], [-0.683, -3.094, 5.908], [-0.683, -13.058, 5.908], [-7.527, -6.827, 6.324], [-7.527, -1.845, 6.324], [-7.527, -11.809, 6.324], [-2.659, -5.629, 6.324], [-2.659, -0.648, 6.324], [-2.659, -10.611, 6.324], [-0.09, -5.647, 6.177], [-0.09, -0.666, 6.177], [-0.09, -10.629, 6.177], [-4.957, -6.809, 6.176], [-4.957, -1.827, 6.176], [-4.957, -11.791, 6.176], [-1.02, -9.289, 8.049], [-1.02, -4.307, 8.049], [-1.02, -14.27, 8.049], [-5.888, -8.148, 8.049], [-5.888, -3.167, 8.049], [-5.888, -13.13, 8.049], [-3.328, -8.11, 8.169], [-3.328, -3.128, 8.169], [-3.328, -13.092, 8.169], [-8.194, -9.326, 8.169], [-8.194, -4.345, 8.169], [-8.194, -14.308, 8.169], [-0.454, -6.833, 8.676], [-0.454, -1.851, 8.676], [-0.454, -11.814, 8.676], [-5.322, -5.622, 8.676], [-5.322, -0.64, 8.676], [-5.322, -10.604, 8.676], [-2.758, -5.704, 8.822], [-2.758, -0.722, 8.822], [-2.758, -10.685, 8.822], [-7.625, -6.751, 8.822], [-7.625, -1.769, 8.822], [-7.625, -11.733, 8.822], [-8.544, -8.216, 10.473], [-8.55, -3.23, 10.455], [-8.548, -13.198, 10.453], [-3.678, -9.223, 10.475], [-3.68, -4.236, 10.452], [-3.679, -14.198, 10.456], [-5.992, -8.106, 10.628], [-5.99, -3.118, 10.613], [-5.995, -13.085, 10.636], [-1.127, -9.334, 10.628], [-1.128, -4.348, 10.636], [-1.123, -14.318, 10.614], [-3.082, -6.829, 11.132], [-3.076, -1.839, 11.125], [-3.088, -11.803, 11.13], [-7.954, -5.63, 11.107], [-7.952, -0.646, 11.134], [-7.951, -10.611, 11.138], [-5.395, -5.681, 11.23], [-5.395, -0.69, 11.222], [-5.4, -10.652, 11.258], [-0.531, -6.785, 11.245], [-0.526, -1.787, 11.239], [-0.53, -11.755, 11.236], [-1.443, -8.165, 13.023], [-1.454, -3.146, 13.006], [-1.474, -13.158, 12.951], [-6.311, -9.268, 13.032], [-6.339, -4.284, 12.953], [-6.31, -14.289, 13.011], [-8.624, -8.126, 13.049], [-8.644, -3.129, 13.002], [-8.629, -13.117, 12.99], [-3.755, -9.315, 13.056], [-3.758, -4.323, 12.996], [-3.764, -14.318, 13.004], [-5.699, -6.826, 13.464], [-5.755, -1.893, 13.401], [-5.736, -11.873, 13.467], [-0.86, -5.566, 13.434], [-0.884, -0.615, 13.47], [-0.854, -10.605, 13.47], [-3.176, -6.701, 13.754], [-3.26, -1.789, 13.755], [-3.22, -11.744, 13.755], [-8.078, -5.704, 13.704], [-8.076, -0.726, 13.794], [-8.054, -10.732, 13.767], [-9.082, -9.583, 15.992], [-12.105, -10.119, 15.922], [-10.392, -12.882, 15.616], [-9.418, -16.509, 16.073], [-15.449, -10.362, 15.9], [-14.196, -13.269, 15.875], [-12.202, -15.367, 16.029], [-12.113, -19.106, 15.659], [-10.662, -22.01, 15.885], [-7.434, -13.245, 15.691], [-15.907, -16.258, 16.131], [-15.178, -19.242, 15.606], [-13.994, -22.658, 16.033], [-8.963, -19.384, 15.957], [-16.974, -22.135, 15.944], [-7.682, -12.831, 18.667], [-10.958, -12.847, 18.637], [-9.589, -15.64, 18.882], [-8.498, -18.751, 18.818], [-14.112, -12.678, 18.785], [-12.914, -16.288, 18.74], [-11.749, -19.121, 18.656], [-10.37, -22.023, 18.83], [-9.085, -25.053, 18.834], [-16.033, -15.589, 18.918], [-15.07, -18.912, 18.637], [-13.617, -21.75, 18.779], [-12.328, -24.748, 18.832], [-16.884, -21.797, 18.85], [-15.598, -24.73, 18.805], [-7.42, -10.188, 21.486], [-10.664, -10.188, 21.486], [-9.366, -13.177, 21.486], [-8.068, -16.166, 21.486], [-13.909, -10.188, 21.486], [-12.611, -13.177, 21.486], [-11.313, -16.166, 21.486], [-10.015, -19.155, 21.486], [-8.717, -22.144, 21.486], [-15.856, -13.177, 21.486], [-14.558, -16.166, 21.486], [-13.26, -19.155, 21.486], [-11.962, -22.144, 21.486], [-16.505, -19.155, 21.486], [-15.207, -22.144, 21.486], [-9.171, -11.378, 24.185], [-12.416, -11.378, 24.185], [-11.118, -14.367, 24.185], [-9.82, -17.356, 24.185], [-15.661, -11.378, 24.185], [-14.363, -14.367, 24.185], [-13.065, -17.356, 24.185], [-11.767, -20.345, 24.185], [-10.469, -23.334, 24.185], [-7.873, -14.367, 24.185], [-16.31, -17.356, 24.185], [-15.012, -20.345, 24.185], [-13.714, -23.334, 24.185], [-8.522, -20.345, 24.185], [-16.959, -23.334, 24.185]]}, "structure_relaxed_by_DFT": {"cell_angstrom": [[-9.734, 0.0, 0.0], [0.0, -14.945, 0.0], [0.0, 0.0, 29.685]], "elements": ["Si", "Si", "Si", "Si", "Si", "Si", "Ti", "Ti", "Ti", "Ti", "Ti", "Ti", "Ti", "Ti", "Ti", "Ti", "Ti", "Ti", "Si", "Si", "Si", "Si", "Si", "Si", "Si", "Si", "Si", "Si", "Si", "Si", "Ti", "Ti", "Ti", "Ti", "Ti", "Ti", "Ti", "Ti", "Ti", "Ti", "Ti", "Ti", "Si", "Si", "Si", "Si", "Si", "Si", "Si", "Si", "Si", "Si", "Si", "Si", "Ti", "Ti", "Ti", "Ti", "Ti", "Ti", "Ti", "Ti", "Ti", "Ti", "Ti", "Ti", "Si", "Si", "Si", "Si", "Si", "Si", "Si", "Si", "Si", "Si", "Si", "Si", "Ti", "Ti", "Ti", "Ti", "Ti", "Ti", "Ti", "Ti", "Ti", "Ti", "Ti", "Ti", "Si", "Si", "Si", "Si", "Si", "Si", "In", "In", "In", "In", "In", "In", "In", "In", "In", "In", "In", "In", "In", "In", "In", "In", "In", "In", "In", "In", "In", "In", "In", "In", "In", "In", "In", "In", "In", "In", "In", "In", "In", "In", "In", "In", "In", "In", "In", "In", "In", "In", "In", "In", "In", "In", "In", "In", "In", "In", "In", "In", "In", "In", "In", "In", "In", "In", "In", "In"], "positions_angstrom": [[-8.055, -9.215, 5.5], [-8.055, -4.233, 5.5], [-8.055, -14.197, 5.5], [-3.188, -8.224, 5.5], [-3.188, -3.242, 5.5], [-3.188, -13.206, 5.5], [-5.55, -9.362, 5.908], [-5.55, -4.381, 5.908], [-5.55, -14.344, 5.908], [-0.683, -8.076, 5.908], [-0.683, -3.094, 5.908], [-0.683, -13.058, 5.908], [-7.527, -6.827, 6.324], [-7.527, -1.845, 6.324], [-7.527, -11.809, 6.324], [-2.659, -5.629, 6.324], [-2.659, -0.648, 6.324], [-2.659, -10.611, 6.324], [-0.09, -5.647, 6.177], [-0.09, -0.666, 6.177], [-0.09, -10.629, 6.177], [-4.957, -6.809, 6.176], [-4.957, -1.827, 6.176], [-4.957, -11.791, 6.176], [-1.02, -9.289, 8.049], [-1.02, -4.307, 8.049], [-1.02, -14.27, 8.049], [-5.888, -8.148, 8.049], [-5.888, -3.167, 8.049], [-5.888, -13.13, 8.049], [-3.328, -8.11, 8.169], [-3.328, -3.128, 8.169], [-3.328, -13.092, 8.169], [-8.194, -9.326, 8.169], [-8.194, -4.345, 8.169], [-8.194, -14.308, 8.169], [-0.454, -6.833, 8.676], [-0.454, -1.851, 8.676], [-0.454, -11.814, 8.676], [-5.322, -5.622, 8.676], [-5.322, -0.64, 8.676], [-5.322, -10.604, 8.676], [-2.758, -5.704, 8.822], [-2.758, -0.722, 8.822], [-2.758, -10.685, 8.822], [-7.625, -6.751, 8.822], [-7.625, -1.769, 8.822], [-7.625, -11.733, 8.822], [-8.566, -8.208, 10.464], [-8.574, -3.222, 10.45], [-8.573, -13.189, 10.452], [-3.7, -9.227, 10.469], [-3.702, -4.242, 10.447], [-3.703, -14.202, 10.448], [-6.01, -8.098, 10.631], [-6.012, -3.113, 10.624], [-6.015, -13.079, 10.642], [-1.147, -9.332, 10.637], [-1.148, -4.344, 10.642], [-1.151, -14.314, 10.624], [-3.116, -6.83, 11.101], [-3.116, -1.839, 11.098], [-3.127, -11.802, 11.112], [-7.99, -5.623, 11.08], [-7.989, -0.641, 11.111], [-7.985, -10.603, 11.117], [-5.426, -5.671, 11.227], [-5.432, -0.675, 11.213], [-5.432, -10.64, 11.25], [-0.563, -6.791, 11.236], [-0.56, -1.787, 11.227], [-0.563, -11.757, 11.234], [-1.486, -8.162, 13.008], [-1.494, -3.137, 12.979], [-1.533, -13.154, 12.936], [-6.359, -9.255, 13.008], [-6.39, -4.278, 12.941], [-6.355, -14.278, 12.992], [-8.67, -8.114, 13.029], [-8.688, -3.116, 12.994], [-8.692, -13.119, 12.99], [-3.803, -9.308, 13.039], [-3.808, -4.317, 12.983], [-3.817, -14.318, 12.996], [-5.74, -6.815, 13.444], [-5.797, -1.884, 13.368], [-5.773, -11.862, 13.429], [-0.896, -5.556, 13.397], [-0.924, -0.603, 13.433], [-0.897, -10.603, 13.45], [-3.206, -6.686, 13.714], [-3.293, -1.785, 13.726], [-3.256, -11.731, 13.745], [-8.113, -5.706, 13.671], [-8.11, -0.713, 13.761], [-8.088, -10.733, 13.741], [-9.066, -9.508, 15.932], [-12.084, -10.01, 15.874], [-10.438, -12.885, 15.599], [-9.488, -16.507, 16.02], [-15.421, -10.25, 15.809], [-14.277, -13.239, 15.832], [-12.278, -15.35, 15.966], [-12.102, -19.024, 15.645], [-10.717, -21.99, 15.861], [-7.484, -13.158, 15.686], [-15.948, -16.149, 16.079], [-15.14, -19.101, 15.569], [-14.01, -22.572, 15.987], [-8.977, -19.366, 15.913], [-17.004, -22.05, 15.931], [-7.701, -12.897, 18.679], [-10.995, -12.883, 18.612], [-9.608, -15.629, 18.831], [-8.508, -18.715, 18.784], [-14.168, -12.724, 18.749], [-12.908, -16.304, 18.684], [-11.724, -19.155, 18.662], [-10.356, -22.072, 18.8], [-9.118, -25.134, 18.758], [-16.081, -15.712, 18.902], [-15.054, -18.968, 18.604], [-13.606, -21.767, 18.756], [-12.35, -24.825, 18.798], [-16.873, -21.787, 18.832], [-15.622, -24.742, 18.759], [-7.432, -10.208, 21.443], [-10.677, -10.208, 21.443], [-9.379, -13.197, 21.443], [-8.081, -16.186, 21.443], [-13.921, -10.208, 21.443], [-12.624, -13.197, 21.443], [-11.326, -16.186, 21.443], [-10.028, -19.175, 21.443], [-8.73, -22.164, 21.443], [-15.868, -13.197, 21.443], [-14.57, -16.186, 21.443], [-13.272, -19.175, 21.443], [-11.974, -22.164, 21.443], [-16.517, -19.175, 21.443], [-15.219, -22.164, 21.443], [-9.183, -11.398, 24.142], [-12.428, -11.398, 24.142], [-11.13, -14.387, 24.142], [-9.832, -17.376, 24.142], [-15.673, -11.398, 24.142], [-14.375, -14.387, 24.142], [-13.077, -17.376, 24.142], [-11.779, -20.365, 24.142], [-10.481, -23.354, 24.142], [-7.886, -14.387, 24.142], [-16.322, -17.376, 24.142], [-15.024, -20.365, 24.142], [-13.726, -23.354, 24.142], [-8.534, -20.365, 24.142], [-16.971, -23.354, 24.142]]}, "work_of_adhesion_is_capped": "The calculated work to part is larger than the metal's own work of cohesion, so the work of adhesion is the latter. The work to part is the interface's, and a margin of under about 0.1 J/m² doesn't settle which would break first.", "run_times": ["search of a film's placings with PET-MAD (156 atoms): 153 s on 16 vCPUs (AMD EPYC).", "r²SCAN+rVV10 relaxation of a slab, 6 runs (60 to 156 atoms): 50 to 1,031 s each on 16 vCPUs (AMD EPYC)."]}